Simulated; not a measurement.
{"property": "capture of carriers at a defect's level", "host": "monoclinic HfO₂", "formula": "HfO2", "space_group": "P2_1/c", "defect": "N on a site of O next to Sc on a site of Hf", "symbol": "N_O–Sc_Hf", "level": "(+1/0)", "lies_on": "site 2 of O's 2 kinds (3 Hf at a mean 2.08 Å in the crystal)", "series": ["Capture at the levels of N_O–Sc_Hf in monoclinic HfO₂", "Capture at the (+1/0) level of N_O in monoclinic HfO₂, alone and with a neighbouring defect", "Capture at the (+1/0) level of Sc_Hf in monoclinic HfO₂, alone and with a neighbouring defect"], "method": "Every value is calculated by DFT, and not measured, in our plane-wave PAW DFT code. Each is under its method's name: the screened hybrid HSE06; DD-r²SCAN, which is r²SCAN with a share of 1/ε∞ = 0.22 of unscreened exact exchange; the middle-range hybrid HISS; or plain r²SCAN, whose gap is too narrow. The cell has 144 sites, on r²SCAN's lattice, with one mean-value k-point and smooth cutoffs centred on 510 eV (HSE06 and HISS) and 540 eV (DD-r²SCAN and r²SCAN). Each charge's start came from a search of many sites, shapes and spins in r²SCAN and HSE06, on an earlier build. HSE06 relaxed those starts. To find two states that a downhill path joins, one charge's structure is then given the other charge and relaxed. Each method relaxed both states at those spins, and followed each along the line through the minima, with closed shells kept unpolarised. Lower electronic states were searched for at both minima's structures, and not at the other points. The points take a looser SCF tolerance than the default, which moved a test's energy by under 0.2 meV. Where the carrier leaves its orbital on the defect, the difference of the two curves is extended as a straight line. Levels have Kumagai and Oba's correction (Phys. Rev. B 89, 195205), and count from that method's own band edges. The ions beyond the cell are added, as a second vibration that a point charge displaces, to the relaxation energies, Huang–Rhys factors, light, barriers and cross-sections. Cross-sections follow Alkauskas, Yan and Van de Walle (Phys. Rev. B 90, 075202), on each method's anharmonic curves. All take HSE06's electron–phonon coupling with the bands within 26 meV of the edge, uncorrected for the cell's charge, and a point charge's Sommerfeld factor at HSE06's harmonic mean mass. That analysis is by our own code. There is no spin–orbit coupling, dispersion term, vibrational entropy or narrowing of the gap by vibrations.", "lab_check": {"result": "This kind missed most of the marks that were set before it was compared with measurements. Only its levels passed. The figures are HSE06's, mostly for Si, Ge and GaN, and no gate oxide or silicon nitride was checked.", "levels": "Passed in HSE06 and DD-r²SCAN, and missed in the other two. 55 of 57 were found, and missed by 0.13 eV on average (10% of the gap), and by up to 0.67. DD-r²SCAN's missed by 0.13, HISS's by 0.18 and r²SCAN's by 0.28. Differences within a host missed by 0.14 eV, which is 90% of their mean size, though those over 0.2 eV had the right sign in 93% of pairs. The only three in oxides (Ga₂O₃ and ZnO) were all about 0.4 eV too shallow (34 to 71% of their depth). HSE06's gaps of GaN and AlN are 8% too narrow, and the other hybrids' 5 to 16% too wide. Oxides' gaps may be further off.", "relaxation_energies": "Missed. 20 were too large by 0.17 eV on average (53% of the measured mean), as an offset and not a factor, and the other hybrids' were larger still. In GaN about 0.07 eV of that comes from how the measured ones are defined. Changes within a host were good to 28%, and those over 0.1 eV had the right sign in 96% of pairs. Ten phonon energies were 37% too low, largely as they leave out the ions beyond the cell.", "light": "Missed. All 16 energies were too low, by 0.45 eV on average (17%; DD-r²SCAN's missed by 12% and HISS's by 11%) and by up to 1.3 in ZnO, though changes over 0.2 eV within a host all had the right sign. Ten widths in GaN were within 11% on average, but their order was unreliable.", "cross_sections": "Missed badly. 30 of 44 got a value. The 16 that release under three times their relaxation energy were off by a median factor of 10, and by up to 10⁵. The other 14 were off by a median factor of about 6,000, and by up to 10¹⁰ or more, nearly all too low, as were all 7 at attractive centres.", "barriers": "Missed. The cross-sections' own had a value for only 11, which missed by 0.02 eV on average, or as much as their size. Of the 16 classical barriers on the curves, 8 were under 0.1 eV, and the rest were 0.12 to 2.3 eV. So a high barrier or a small cross-section here doesn't show that the real capture is slow."}, "known_error": "A random sample, of 69 levels of 25 defects, was repeated in HSE06 in a cell about twice as large, at one k-point. In gaps over 2 eV the levels moved by 0.3% of the gap on average, the relaxation energies by 1.5% of their mean and the barriers by 5% of theirs. In narrower gaps those were 1.3%, 7% and 27%, the last mostly in a few cases. Cross-sections typically moved under twofold, but at worst by over 10⁵ (in Ge). By the later, fuller set of those repeats, about one in nine distances between the minima, and one in seven Huang–Rhys factors, moved by 10% or more. Searching 26 crossings in all coordinates changed their barriers by about 20% of their mean, and lowered 5 by over 0.1 eV. In a small cell, VASP's HSE06 repeated 172 sums of the two relaxation energies to 0.3% of their mean in the wider gaps, and to 0.5% in the narrower. In one more it ended in another electronic state, and was 55% higher. A barrier that rests on an extended curve is rough. Searching 61 defects again, with three times the random moves, found a lower state at 7 of their 183 stable charges (4%).", "definitions": "Q is the mass-weighted distance along the straight line from the higher charge's minimum (x = 0) to the lower's (x = 1). A charge's relaxation energy is its energy at the other's structure above its own minimum. Its phonon energy is from the cell's curvature along Q about that minimum, and its Huang–Rhys factor counts the phonons in its relaxation. A barrier on the curves is the least classical energy at which the two states meet, with the carrier at its band's edge. Tunnelling or a crossing off the line can make a real activation energy far lower, and a repulsive centre's field adds to it. Marcus's is (released − λ)²/4λ, for the mean relaxation energy λ, where the two are within twofold. A capture is inverted if it releases more than the final charge's relaxation energy. Light's energies are vertical ones, between the level and that band's edge. They're given where they lie in the gap and both charges keep the carrier on the defect, and don't show that it glows. A width is at half height, for a Gaussian. It takes one vibration along the line for all those in the cell, and so is narrower than they would give wherever soft and stiff ones both take part. A cross-section is for direct capture by many phonons alone, into one final structure, and is the coefficient over √(3kT/m), with the density-of-states mass. It leaves out capture through excited or hydrogen-like states, other vibrations, Auger capture and light, so a real one can be far larger. The carrier is taken to be in its band, though many oxides trap holes by themselves. A host's atom between the sites, with an empty site beside it, has sometimes just swung aside by about 1 Å, with its bonds whole. A small v is a vacancy.", "notes_with_values_in_HSE06_unless_they_name_another_method": ["In this host HSE06 traps a hole with no defect, about 0.11 eV from its band's edge. So a defect binds one only by as much as its level is deeper than that.", "Some of these results are doubtful; see the notes after them."], "band_gap_eV": {"HSE06": 5.72, "DD-r²SCAN": 6.58, "HISS": 6.58, "r²SCAN": 4.59}, "level_above_valence_band_eV": {"HSE06": 2.17, "DD-r²SCAN": 2.65, "HISS": 2.77, "r²SCAN": 1.41}, "distance_between_the_minima_u½Å": {"HSE06": 2.68, "DD-r²SCAN": 2.68, "HISS": 2.71, "r²SCAN": 2.58}, "longest_move_of_an_atom_Å": {"HSE06": 0.15, "DD-r²SCAN": 0.14, "HISS": 0.13, "r²SCAN": 0.15}, "part_of_each_relaxation_energy_from_ions_beyond_the_cell_eV": 0.28, "states": [{"charge": 1, "net_spin_μB": 1, "structure_in_HSE06": "One N lies 0.70 Å from a 3-fold site of O, with 1 O at 1.36 Å, 2 Hf at 2.22 to 2.24 Å and 1 Sc at 2.38 Å. One Sc lies on a 7-fold site of Hf, with 6 O at 2.02 to 2.20 Å and 1 N at 2.38 Å. Those two atoms are 2.38 Å apart. Of the host's other atoms, these have drawn apart: Hf–O from 2.14 to 3.13 Å.", "relaxation_energy_eV": {"HSE06": 1.35, "DD-r²SCAN": 1.4, "HISS": 1.47, "r²SCAN": 1.18}, "phonon_energy_meV": {"HSE06": 36, "DD-r²SCAN": 37, "HISS": 37, "r²SCAN": 35}, "Huang_Rhys_factor": {"HSE06": 33.0, "DD-r²SCAN": 34.0, "HISS": 35.0, "r²SCAN": 29.0}}, {"charge": 0, "net_spin_μB": 0, "structure_in_HSE06": "One N lies 0.64 Å from a 3-fold site of O, with 1 O at 1.48 Å, 2 Hf at 2.13 to 2.14 Å and 1 Sc at 2.17 Å. One Sc lies on a 7-fold site of Hf, with 6 O at 2.05 to 2.24 Å and 1 N at 2.17 Å. Those two atoms are 2.17 Å apart. Of the host's other atoms, these have drawn apart: Hf–O from 2.14 to 2.99 Å.", "relaxation_energy_eV": {"HSE06": 1.36, "DD-r²SCAN": 1.39, "HISS": 1.46, "r²SCAN": 1.25}, "phonon_energy_meV": {"HSE06": 36, "DD-r²SCAN": 37, "HISS": 37, "r²SCAN": 35}, "Huang_Rhys_factor": {"HSE06": 33.0, "DD-r²SCAN": 34.0, "HISS": 35.0, "r²SCAN": 31.0}}], "electron_capture": {"reaction": "N_O–Sc_Hf(+1) + e⁻ → N_O–Sc_Hf(0)", "centre": "attractive", "energy_released_eV": {"HSE06": 3.55, "DD-r²SCAN": 3.93, "HISS": 3.8, "r²SCAN": 3.17}, "Marcus's_barrier_eV": {"HSE06": 0.9, "DD-r²SCAN": 1.15, "HISS": 0.93, "r²SCAN": 0.79}, "emitted_light_eV": {"HSE06": 2.2, "DD-r²SCAN": 2.54, "HISS": 2.35, "r²SCAN": 1.92}, "its_width_at_0_K_eV": {"HSE06": 0.58, "DD-r²SCAN": 0.58, "HISS": 0.6, "r²SCAN": 0.56}, "absorbed_light_that_frees_the_carrier_eV": {"HSE06": 4.9, "DD-r²SCAN": 5.33, "HISS": 5.28, "r²SCAN": 4.35}, "doubts_on_the_cross_section": "With the coupling at N_O–Sc_Hf(+1) instead, HSE06 gives under 1e-24 cm². An attractive centre often captures much faster through its hydrogen-like states.", "direct_multiphonon_cross_section_at_300_K_cm²": {"HSE06": 2.7e-23, "DD-r²SCAN": "under 1e-24", "HISS": 6.1e-24, "r²SCAN": 1.1e-21}, "in_HSE06": {"coupling_eV_per_u½Å": 0.018, "coupling_taken_at": "N_O–Sc_Hf(0)", "Sommerfeld_factor_at_300_K": 10.0, "coefficient_at_300_K_cm³_per_s": 2.6e-16, "cross_section_cm²": {"150 K": 1.7e-24, "450 K": 6e-22}, "its_activation_energy_near_300_K_eV": 0.17}}, "hole_capture": {"reaction": "N_O–Sc_Hf(0) + h⁺ → N_O–Sc_Hf(+1)", "centre": "neutral", "energy_released_eV": {"HSE06": 2.17, "DD-r²SCAN": 2.65, "HISS": 2.77, "r²SCAN": 1.41}, "barrier_rests_on_an_extended_curve_in": "DD-r²SCAN and r²SCAN", "barrier_on_the_curves_eV": {"r²SCAN": 0.01}, "Marcus's_barrier_eV": {"HSE06": 0.12, "DD-r²SCAN": 0.28, "HISS": 0.29, "r²SCAN": 0.01}, "emitted_light_eV": {"HSE06": 0.82, "DD-r²SCAN": 1.25, "HISS": 1.3, "r²SCAN": 0.23}, "its_width_at_0_K_eV": {"HSE06": 0.57, "DD-r²SCAN": 0.58, "HISS": 0.6}, "absorbed_light_that_frees_the_carrier_eV": {"HSE06": 3.52, "DD-r²SCAN": 4.04, "HISS": 4.23, "r²SCAN": 2.66}, "direct_multiphonon_cross_section_at_300_K_cm²": {"HSE06": 2.7e-16, "DD-r²SCAN": 4.5e-18, "HISS": 4.6e-18, "r²SCAN": 6.4e-15}, "its_range_among_the_hybrids_in_decades": 1.8, "in_HSE06": {"coupling_eV_per_u½Å": 0.019, "coupling_taken_at": "N_O–Sc_Hf(+1)", "Sommerfeld_factor_at_300_K": 1.0, "coefficient_at_300_K_cm³_per_s": 1.8e-09, "cross_section_cm²": {"150 K": 1.7e-16, "450 K": 4.4e-16}, "its_activation_energy_near_300_K_eV": 0.03}}, "agreement_between_methods": {"the_level_lies": {"in the gap's lower half": "HSE06, DD-r²SCAN, HISS and r²SCAN"}, "the_lower_barrier_on_the_curves_is": {"the hole's": "HSE06, DD-r²SCAN, HISS and r²SCAN"}, "the_electron's_capture_is": {"inverted": "HSE06, DD-r²SCAN, HISS and r²SCAN"}, "the_hole's_capture_is": {"inverted": "HSE06, DD-r²SCAN, HISS and r²SCAN"}, "range_of_λ_among_the_hybrids_as_percent_of_its_mean": 8}, "atoms_in_HSE06": {"orbital_that_takes_the_carrier": "By Löwdin's projections at x = 0.5 and one k-point, which can make like atoms differ, it has 55% on N1 (mostly p), 12% on O1 (mostly p) and 9% on Sc1 (mostly d), and 1% on the half of the atoms that is furthest from the defect.", "bonds_and_near_distances_that_change_most_Å_from_+1_to_0": ["N1–Sc1 2.382 → 2.172", "Hf3–O1 3.126 → 2.986", "O1–Sc1 2.173 → 2.053", "O1–N1 1.362 → 1.482", "O9–Hf1 2.174 → 2.277", "Hf2–N1 2.242 → 2.143"], "columns": "atom | place at x = 0, in Å from the defect's middle | move to x = 1, in Å | moments at x = 0 and 1, in μB | Bader charges likewise", "nearest_atoms": ["Sc1 | -0.60 0.67 -0.78 | 0.04 -0.08 0.05 | 0.06 0.00 | 2.15 2.12", "N1 | 0.60 -0.67 0.78 | -0.07 0.09 -0.04 | 0.59 0.00 | -0.57 -0.99", "O1 | 0.66 -1.08 -0.52 | 0.02 0.04 -0.14 | 0.18 0.00 | -0.87 -0.97", "O3 | 1.22 1.55 -0.43 | 0.02 0.06 -0.03 | 0.02 0.00 | -1.36 -1.35", "O4 | -1.59 2.03 0.46 | -0.02 0.00 0.02 | 0.00 0.00 | -1.40 -1.41", "O5 | -2.01 -0.64 0.29 | -0.09 -0.03 -0.03 | 0.02 0.00 | -1.41 -1.41", "O6 | -1.46 -0.60 -2.37 | -0.04 -0.01 -0.02 | 0.00 0.00 | -1.41 -1.41", "Hf1 | -0.99 -1.76 1.87 | 0.08 0.04 -0.06 | 0.01 0.00 | 2.75 2.73", "Hf2 | 2.06 0.92 1.40 | -0.08 -0.04 -0.04 | 0.02 0.00 | 2.73 2.72", "O7 | 0.76 -2.85 2.18 | -0.01 -0.07 0.04 | 0.04 0.00 | -1.34 -1.36", "Hf3 | -0.13 -1.77 -3.46 | 0.00 0.01 0.02 | 0.00 0.00 | 2.75 2.75", "O9 | -2.01 -3.25 3.08 | 0.00 -0.01 0.00 | 0.00 0.00 | -1.41 -1.41"]}, "curves_in_HSE06": {"columns": "x | Q in u½Å | the cell's energy in eV above its own minimum, of N_O–Sc_Hf(+1) | of N_O–Sc_Hf(0). Brackets mark a point that the curve leaves out, as one charge's electrons are changing their state there or before it, and a dash one that wasn't obtained.", "points": ["-1.51 | -4.04 | 2.603 | 6.353", "-0.73 | -1.96 | 0.604 | 3.141", "-0.36 | -0.96 | 0.143 | 1.956", "0.00 | 0.00 | 0.000 | 1.072", "0.25 | 0.67 | 0.068 | 0.608", "0.50 | 1.34 | 0.271 | 0.273", "0.75 | 2.01 | 0.604 | 0.069", "1.00 | 2.68 | 1.061 | 0.000", "1.36 | 3.64 | 1.908 | 0.144", "1.73 | 4.63 | (2.773) | 0.607", "2.10 | 5.63 | – | 1.409", "2.48 | 6.65 | – | 2.611"]}, "host_crystal": {"primitive_cell_Å": ["5.1136 0.0000 -0.0068", "0.0000 5.1816 0.0000", "-0.8647 0.0000 5.2237"], "supercell_matrix": [[-1, 2, -1], [1, 2, 1], [2, -1, -1]], "nearest_image_Å": 12.4, "means_over_directions_in_r²SCAN": {"optical_permittivity": 4.55, "static_permittivity": 17.6, "mean_longitudinal_optical_phonon_meV": 83}, "masses_of_one_band_and_valley_in_HSE06": {"electron": {"density_of_states": 1.6, "harmonic_mean": 1.3}, "hole": {"density_of_states": 3.1, "harmonic_mean": 2.7}}}, "notes_on_the_results": {"notes_with_values_in_HSE06_unless_they_name_another_method": ["This N_O–Sc_Hf(+1) lies 0.05 eV above the lowest that was found at that charge. The level between the two charges' lowest states is at 2.22 eV from the valence band's edge.", "N_O–Sc_Hf(0) is never the lowest charge (a negative U), by at least 0.07 eV: +1 and -2 are equal at 2.15 eV from the valence band's edge, though their lowest states and its own aren't all on one kind of site.", "When the lowest N_O–Sc_Hf(+1) was given an electron, it relaxed to a state 0.28 eV above the lowest N_O–Sc_Hf(0)."]}, "run_times": ["HSE06 relaxation and search for lower electronic states in our DFT code, 4 runs (144 atoms): 31 to 44 s each on one H100.", "HSE06 in our DFT code: both charges' relaxations, the points of both curves, and the searches for lower electronic states (144 atoms): 249 s on one H100.", "HSE06 relaxation of the perfect supercell, and band edges in the primitive cell, in our DFT code (144 atoms): 19 s on one H200.", "HSE06 electron–phonon couplings with the band edges in our DFT code (144 atoms): 192 s on one H100.", "DD-r²SCAN in our DFT code: both charges' relaxations, the points of both curves, and the searches for lower electronic states (144 atoms): 298 s on one H100.", "DD-r²SCAN relaxation of the perfect supercell, and band edges in the primitive cell, in our DFT code (144 atoms): 17 s on one H200.", "HISS in our DFT code: both charges' relaxations, the points of both curves, and the searches for lower electronic states (144 atoms): 334 s on one H100.", "HISS relaxation of the perfect supercell, and band edges in the primitive cell, in our DFT code (144 atoms): 49 s on one H200.", "r²SCAN in our DFT code: both charges' relaxations, the points of both curves, and the searches for lower electronic states (144 atoms): 1,112 s on 32 vCPUs (AMD EPYC 9755).", "r²SCAN relaxation of the perfect supercell, and band edges in the primitive cell, in our DFT code (144 atoms): 20 s on 32 vCPUs (AMD EPYC)."]}